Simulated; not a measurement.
{"formula": "LiBa2Si3", "space_group": "Fddd", "property": "Seebeck coefficient against doping and temperature", "of": {"carriers": "electrons"}, "method": {"name": "Boltzmann equation at a constant relaxation time, on HSE06's bands with spin–orbit coupling, as our own script fitted them to its levels and r²SCAN's", "program": "The DFT code and BoltzTraP2 26.3.1", "known_error": "In our tests on 16 doped crystals with gaps under 1 eV in r²SCAN, it missed 66 measured coefficients by 20 μV/K in the median, and nine in ten by under 70. Our checks add no k-points between the lines that a note describes, so a value can occasionally be off by several times what they show, above all where many bands cross near an edge, as in a supercell."}, "notes": ["The undoped values hang on the gap, and the coefficient above all on the assumption that electrons and holes have the same relaxation time.", "Each mass is that of one parabolic band with as many electrons and the same conductivity or Seebeck coefficient. Those are of the electrons alone, and count the undoped crystal's own among them.", "The values without an axis are for grains of all orientations side by side.", "While one sign of carrier conducts, the coefficient depends on how the relaxation time changes with energy, and not on its length. The second set of values has scattering in proportion to the density of states, which in doped crystals missed measurements by more, nearly always falling short, and sometimes had the wrong sign.", "The highest power factor is sought among the dopings of 10¹⁷ to 10²¹ per cm³ that give the coefficient the carriers' own sign, and leave the Fermi level within 0.5 eV of the gap.", "Doping only moves the Fermi level in the static crystal's bands, which is crude at 10²¹ per cm³. Phonon drag and polarons are left out, and whether the crystal can be so doped or so heated isn't calculated."], "caution": "Some of these results are doubtful; see the notes after them.", "structure": {"origin_choice": 2, "cell": {"a": 8.743, "b": 15.2, "c": 19.535}, "sites": [["Li", "16f", 0.125, 0.2926, 0.125], ["Ba", "16g", 0.125, 0.125, 0.0007], ["Ba", "16g", 0.125, 0.125, 0.4997], ["Si", "16f", 0.125, 0.4677, 0.125], ["Si", "32h", 0.1112, 0.2966, 0.8788]], "relaxed_in": "r²SCAN", "starting_structure": "a calculated one from the Materials Project"}, "values": {"net_doping_per_cm3": [1e+18, 1e+19, 1e+20, 1e+21], "seebeck_coefficient_microvolt_per_K": {"300 K": [-566, -377, -192, -54], "600 K": [-126, -259, -275, -110], "900 K": [-58, -80, -216, -156]}, "seebeck_coefficient_with_scattering_by_density_of_states_microvolt_per_K": {"300 K": [-485, -294, -120, -3], "600 K": [-93, -206, -204, -52], "900 K": [-2, -21, -148, -112]}, "seebeck_coefficient_by_axis_microvolt_per_K": {"a": {"300 K": [-554, -361, -178, -56], "600 K": [-248, -328, -272, -113], "900 K": [-164, -181, -260, -160]}, "b": {"300 K": [-574, -385, -203, -57], "600 K": [-142, -272, -283, -112], "900 K": [-71, -93, -225, -157]}, "c": {"300 K": [-582, -399, -200, -34], "600 K": [null, null, -260, -98], "900 K": [101, 81, -106, -144]}}, "conductivity_over_relaxation_time_1e18_per_ohm_m_s": {"300 K": [0.04, 0.39, 3.5, 21], "600 K": [0.38, 0.47, 2.4, 17], "900 K": [1.7, 1.8, 2.5, 14]}, "conductivity_over_relaxation_time_by_axis_1e18_per_ohm_m_s": {"a": {"300 K": [0.052, 0.51, 4.4, 22], "600 K": [0.37, 0.51, 2.8, 19], "900 K": [1.6, 1.7, 2.7, 16]}, "b": {"300 K": [0.05, 0.49, 4.5, 31], "600 K": [0.5, 0.63, 3.3, 24], "900 K": [2.4, 2.4, 3.4, 20]}, "c": {"300 K": [0.018, 0.18, 1.8, 8.8], "600 K": [0.26, 0.27, 1.1, 7.2], "900 K": [1.3, 1.2, 1.3, 6.0]}}, "undoped_seebeck_coefficient_microvolt_per_K": {"300 K": -324, "600 K": -106, "900 K": -55}, "undoped_seebeck_coefficient_with_scattering_by_density_of_states_microvolt_per_K": {"300 K": -390, "600 K": -76, "900 K": 0}, "undoped_seebeck_coefficient_by_axis_microvolt_per_K": {"a": {"300 K": -534, "600 K": -234, "900 K": -161}, "b": {"300 K": -291, "600 K": -122, "900 K": -68}, "c": {"300 K": null, "600 K": null, "900 K": 103}}, "undoped_conductivity_over_relaxation_time_1e18_per_ohm_m_s": {"300 K": 0.0055, "600 K": 0.38, "900 K": 1.7}, "undoped_conductivity_over_relaxation_time_by_axis_1e18_per_ohm_m_s": {"a": {"300 K": 0.006, "600 K": 0.36, "900 K": 1.6}, "b": {"300 K": 0.0072, "600 K": 0.5, "900 K": 2.3}, "c": {"300 K": 0.0034, "600 K": 0.27, "900 K": 1.3}}, "undoped_carriers_of_each_sign_per_cm3": {"300 K": 1e+17, "600 K": 9.3e+18, "900 K": 5.5e+19}, "fermi_level_above_the_conduction_band_bottom_eV": {"300 K": [-0.1, -0.04, 0.02, 0.14], "600 K": [-0.17, -0.14, -0.04, 0.11], "900 K": [-0.18, -0.17, -0.11, 0.07]}, "conductivity_mass_in_electron_masses": {"300 K": [0.71, 0.72, 0.79, 1.4], "600 K": [1.1, 1.1, 1.2, 1.7], "900 K": [1.6, 1.6, 1.6, 2.0]}, "seebeck_mass_in_electron_masses": {"300 K": [1.9, 1.9, 1.9, 1.8], "600 K": [2.0, 2.0, 2.0, 2.0], "900 K": [2.1, 2.1, 2.1, 2.2]}, "highest_power_factor_over_relaxation_time_1e10_W_per_m_K2_s": {"300 K": 14, "600 K": 24, "900 K": 34}, "doping_at_that_power_factor_per_cm3": {"300 K": 2e+20, "600 K": 4e+20, "900 K": 9e+20}, "seebeck_coefficient_at_that_power_factor_microvolt_per_K": {"300 K": -160, "600 K": -175, "900 K": -161}, "gap_of_these_bands_eV": 0.34}, "ground_state": {"method": "r²SCAN", "program": "dft", "energy_above_hull_meV_per_atom": 0, "magnetic_order": "none"}, "notes_on_the_results": {"notes": ["The bands are r²SCAN's, corrected by a fit to HSE06's own levels at 34 k-points. Near the edges the fit misses a point that is left out of it by about 8 meV, on average.", "The bands have a gap of 0.34 eV, against a gap of 0.22 eV in r²SCAN with spin–orbit coupling. HSE06 was made self-consistent on a thin k-mesh, which can widen a narrow gap by about 0.05 eV.", "Within 0.3 eV of their bottom, the conduction bands have minima at a point near k = (0, 0, 0.6) (2 valleys), at the zone-boundary point k = (0, 0, 1) (one valley, 0.02 eV higher), at Γ (one valley, 0.03 eV higher), at a point near k = (0.23, 0.07, 0) (2 valleys, 0.03 eV higher) and further off at other points. Here k is in the reciprocal axes of the conventional cell. Valleys with a barrier of under 15 meV between them count as one. Where two bands cross, the interpolation can make the crossing look like a valley.", "The sums count the calculated bands' states within 1.2 eV of the band edges, with BoltzTraP2's limit on the Fermi function's argument (fd._FD_XMAX) set to 60. For the second set, our script finds the mean squared velocity at each energy in bins of 0.005 meV, on up to eight randomly shifted k-meshes.", "BoltzTraP2 interpolated the bands from 401 k-points that symmetry leaves distinct, and misses further points near the edges by about 3 meV. The crystal's lattice planes lie up to 9.8 Å apart, so each k-point near a band edge was put on a line of 12 across the zone, at right angles to those planes. As a check, the sums were repeated with lines of half as many, and with a Fourier series that is smoother from one line to the next, each time with other random shifts. That changes the given tables of Seebeck coefficients and conductivities by 4% or less, with a coefficient's size taken as at least 86 μV/K and at most 500. Any that it changes by over 5%, or doesn't give, is null, as is an axis's coefficient wherever its conductivity is. So is any mass or power factor that rests on one, or itself changes by over 10%, or whose best doping isn't settled.", "The undoped crystal's own electrons and holes change the coefficient by 10 μV/K or more up to 10¹⁹ per cm³ at 600 K and up to 10²⁰ at 900 K, and the second set's often at heavier doping and lower temperature too. Those values hang on the gap, and on giving electrons and holes the same relaxation time.", "The remaining notes are on the crystal's structure and ground state.", "Learned potentials relaxed some other structures of this formula and put them higher, and DFT didn't calculate them, so one may still be lower.", "In r²SCAN, a gap as narrow as this crystal's is often half the real one, or less."]}, "run_times": {"this_property": ["r²SCAN+SOC single point with band energies, 7 runs (24 atoms, 32 k-points): from 22 s (bands at 4 k-points) to 60 s (bands at 77 k-points) on 16 vCPUs, summing to 4.8 min.", "Gaussian-process model of a hybrid's correction to the bands, 3 runs: 1 to 2 s each on 4 vCPUs (AMD EPYC), summing to 4 s.", "HSE06+SOC single point with band energies, 3 runs (24 atoms, 9 k-points, light settings): from 2.1 min (bands at 9 k-points) to 3.1 min (bands at 12 k-points) on 32 vCPUs (Intel Xeon), summing to 7.3 min.", "r²SCAN+SOC single point with band energies, 3 runs (24 atoms, 32 k-points, bands at 88 k-points): 84 s to 3.4 min each on 16 vCPUs (Intel Xeon), summing to 7.4 min.", "BoltzTraP2, band interpolation and Boltzmann transport, 3 runs (24 atoms, 14 bands): from 12 s (401 irreducible k-points) to 26 s (292 irreducible k-points) on 4 vCPUs (AMD EPYC), summing to 59 s.", "BoltzTraP2, band interpolation and search for valleys (24 atoms, 14 bands, 143 irreducible k-points): 6 s on 4 vCPUs (AMD EPYC).", "Together these used 7.2 vCPU-hours."]}}